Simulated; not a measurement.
{"formula": "CrAg7", "space_group": "Fm-3m", "property": "Bader charges", "method": {"name": "r²SCAN, with Bader's analysis of the density", "program": "our DFT code", "known_error": "In our tests on over 100 crystals, our DFT code's and VASP's mean charges of an element differed by 0.01 e in the median, and by about 0.3 e at most, in perchlorates, where our DFT code's match a calculation with all the electrons."}, "notes": ["Sites are numbered by element in the order of the structure's list, and are given only where an element's atoms differ by 0.05 e or more.", "A Bader charge is not an oxidation state: in a salt it's usually smaller, and in an alloy it also counts how the atoms share the space.", "Our own script averages the atoms' charges, and gives any maximum of the density on a bond between two like atoms of a non-metal or metalloid to those atoms.", "Electrons between the atoms, as in an electride, count as an atom's unless the density has a maximum there.", "The remaining notes are on the crystal's structure and ground state.", "r²SCAN puts the magnetic metals Cr, Fe and Co too low in energy beside many of their compounds, so one that has been made can seem unstable, most of all where that element is among its competing phases.", "r²SCAN can give a metal moments that are too large, or that the real one lacks, and can choose the wrong order."], "structure": {"cell": {"a": 8.198}, "sites": [["Cr", "4a", 0, 0, 0], ["Ag", "4b", 0.5, 0.5, 0.5], ["Ag", "24d", 0, 0.25, 0.25]], "relaxed_in": "r²SCAN", "starting_structure": "a calculated one from the Alexandria database"}, "values": {"mean_charges_e": {"Cr": 0.72, "Ag": -0.1}, "charges_of_unlike_sites_e": {"Ag1": 0.03, "Ag2": -0.13}, "mean_basin_volumes_Å3": {"Cr": 13.5, "Ag": 17.7}}, "ground_state": {"method": "r²SCAN", "program": "our DFT code", "energy_above_hull_meV_per_atom": 85, "magnetic_order": "ferromagnetic"}, "run_times": {"this_property": ["Our DFT code, r²SCAN single point with Bader charges (8 atoms, 9×9×9 k-mesh, spin-polarised): 75 s on 4 vCPUs (Intel Xeon)."]}}